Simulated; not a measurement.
{"material": "amorphous Zr₈₇Ti₁₃ oxide", "nominal_atomic_percent": {"O": 66.67, "Ti": 4.33, "Zr": 29.0}, "how_its_cells_were_made": "The learned potential PET-MAD-S 1.6 cooled 6 melts of about 100 atoms (starting temperature 3500 to 4000 K) at 78 to 240 K/ps, with its pressure corrected to DFT's, to 45% of their starting temperature, and then to 300 K in a few ps. VASP, in r²SCAN+rVV10 without spin, then relaxed each glass's atoms and volume at 0 K. Springs kept the hot anions from pairing. So fast a quench leaves more disorder than a real glass has, and the composition may really crystallise or unmix.", "cell": "Number 2 of 6. One cell's values scatter about the glass's.", "atoms_in_the_cell": {"O": 68, "Ti": 5, "Zr": 29}, "structure": {"method": "A learned potential's quench, last relaxed in r²SCAN+rVV10 by our DFT code.", "cubic_cell_side_angstrom": 10.669, "positions_angstrom": {"O": [[9.27, 10.6, 4.46], [7.82, 2.79, 7.48], [6.01, 7.74, 1.59], [8.95, 2.7, 4.63], [3.79, 4.2, 2.12], [0.83, 6.04, 7.09], [1.55, 9.59, 8.86], [9.87, 7.25, 9.07], [6.48, 0.77, 5.7], [4.23, 0.98, 1.04], [7.89, 8.55, 10.07], [8.61, 8.94, 1.94], [1.32, 9.82, 3.57], [7.08, 0.05, 0.84], [6.99, 4.16, 5.3], [6.35, 6.77, 5.55], [6.39, 1.78, 2.97], [5.14, 3.22, 10.17], [9.63, 4.15, 8.99], [0.37, 7.54, 4.29], [9.84, 5.35, 4.85], [10.45, 2.83, 6.84], [4.14, 6.24, 7.08], [8.61, 8.45, 7.33], [2.01, 10.11, 0.84], [4.13, 10.23, 5.69], [5.15, 2.45, 7.52], [7.55, 2.52, 9.91], [2.11, 3.63, 5.89], [0.32, 8.86, 6.7], [0.45, 7.66, 1.84], [6.25, 9.24, 7.04], [3.22, 0.59, 7.83], [2.93, 2.11, 9.57], [1.05, 4.13, 2.54], [3.83, 8.69, 7.73], [9.29, 3.84, 2.35], [10.05, 0.56, 1.92], [0.99, 1.87, 3.66], [3.83, 9.81, 3.1], [5.8, 7.52, 9.21], [9.0, 0.21, 9.59], [0.6, 1.39, 8.76], [2.09, 5.76, 4.02], [1.83, 7.04, 9.8], [6.95, 3.64, 1.38], [8.63, 5.89, 7.06], [6.32, 9.21, 4.32], [2.09, 4.37, 9.04], [6.32, 5.49, 3.07], [9.25, 0.38, 7.04], [5.32, 0.05, 9.43], [4.14, 5.68, 10.65], [6.29, 5.04, 7.95], [3.69, 1.76, 3.78], [7.9, 5.93, 10.32], [4.25, 4.61, 5.03], [10.37, 5.54, 0.51], [10.4, 9.1, 0.03], [1.47, 0.83, 6.19], [4.45, 7.29, 3.84], [3.83, 8.71, 10.41], [8.74, 6.52, 2.47], [10.01, 2.54, 0.24], [1.91, 2.26, 1.3], [2.89, 7.34, 1.72], [2.7, 7.93, 5.62], [8.63, 8.16, 4.71]], "Ti": [[5.64, 5.14, 6.06], [1.73, 8.3, 0.48], [0.14, 2.51, 1.88], [6.3, 3.3, 8.56], [9.0, 10.4, 0.71]], "Zr": [[2.49, 5.64, 5.98], [3.22, 0.14, 9.93], [1.92, 2.31, 7.7], [7.9, 9.86, 5.9], [7.43, 3.52, 3.36], [3.26, 3.68, 0.07], [0.42, 5.54, 9.13], [10.62, 5.73, 3.02], [8.89, 4.03, 6.25], [3.85, 7.06, 9.09], [10.4, 1.37, 5.31], [10.13, 9.42, 8.59], [2.49, 8.06, 3.58], [2.63, 3.53, 3.78], [9.37, 2.02, 8.68], [9.94, 7.17, 6.1], [7.64, 6.92, 8.55], [4.59, 6.1, 2.01], [10.06, 9.11, 3.36], [2.2, 9.65, 6.86], [7.02, 7.38, 3.43], [6.08, 1.85, 0.79], [5.26, 0.35, 4.04], [4.85, 8.19, 5.87], [9.24, 7.36, 0.58], [5.99, 9.04, 10.65], [8.66, 4.14, 0.33], [2.46, 0.58, 2.53], [5.2, 0.36, 7.34]]}}, "density": {"method": "The volume that VASP's r²SCAN+rVV10 gave after the learned potential's quench.", "known_error": "It was 4% from the measured density (root mean square) in 45 oxide glasses and dense films.", "g_per_cm3": 5.43}, "thermal_conductivity": {"method": "Calculated by the harmonic theory of Allen and Feldman, in r²SCAN+rVV10 without spin, by our plane-wave PAW DFT code. That relaxed the cell's atoms again at its volume, to 0.003 eV/Å, and found its force constants by perturbation theory, at 500 eV and Γ. They were interpolated to 4×4×4 wavevectors, with the long-ranged forces of the Born charges. A mode's diffusivity sums its couplings to the others by the heat flux, and we gave that sum's delta function a Gaussian's standard deviation of 1.2 meV, which is four spacings of the lower half of the modes. The modes have Bose–Einstein statistics, and the structure is frozen at every temperature. Anharmonicity, the long free paths of sound waves, any electrons' heat and a film's interfaces are left out.", "known_error": "It usually reads low, and it failed its check on films. For about 55 bulk oxide glasses at room temperature, it gave a median 0.8 of the measured value, and 0.65 to 1.1 for eight in ten. About a quarter of those were measured as diffusivities, which we multiplied by our own heat capacities. For 19 oxide and nitride films the median was 0.8 too, but that range was 0.5 to 1.6, and it predicted the changes between one laboratory's films no better than assuming none. In–Zn and In–Ga–Zn oxides read 0.45 to 0.75, and no oxide of Hf or Zr could be checked. Other temperatures are nearly unchecked, and the cold values can be much lower still, as Si₃N₄'s was at 100 K.", "at_300_k_w_per_m_k": 1.11, "along_x_y_and_z_at_300_k_w_per_m_k": [1.1, 1.1, 1.13], "by_temperature_w_per_m_k": {"100 K": 0.506, "150 K": 0.74, "200 K": 0.91, "250 K": 1.03, "300 K": 1.11, "400 K": 1.21, "500 K": 1.27, "600 K": 1.3}}, "dielectric_response": {"method": "Perturbation theory in r²SCAN+rVV10 by our DFT code, on a shifted 2×2×2 mesh, with the ions' part from the harmonic modes at Γ. One soft mode can dominate that part in a cell.", "known_error": "These weren't themselves checked against measurements. In 356 oxide cells both constants were a median 2% above those of a method in VASP, whose static constant erred by about 25% against measured oxides. That one was 1.6 to 1.8 times too high for five of nine films with much La or Zr, and only 0.4 to 0.6 of the four highest measured constants, those of Nb₂O₅, SrTa₂O₆, LaLuO₃ and a bismuth borate.", "electronic_dielectric_constant": 4.99, "static_dielectric_constant": 24.0, "mean_born_charges_e": {"O": -2.6, "Ti": 4.9, "Zr": 5.25}}, "notes_on_the_results": {"remarks": ["1 of the 6 melts showed Bragg peaks at first, and ended amorphous only when cooled again, faster."]}, "run_times": ["r²SCAN+rVV10 relaxation, perturbation theory with a field and Allen–Feldman sums in our DFT code (102 atoms): 553 s on 16 vCPUs (AMD EPYC)."]}